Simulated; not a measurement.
{"formula": "MnRu2Ir5", "space_group": "I4/mmm", "property": "plasma frequency and Fermi velocity", "method": {"name": "r²SCAN", "program": "The DFT code and BoltzTraP2 26.3.1", "known_error": "In our tests on 28 metals, its plasma frequencies missed the measured ones by 13% in the median and were mostly too high, most of all in the magnets Fe and FeSn, at 1.7 and 2.6 times the measured."}, "notes": ["BoltzTraP2 interpolated the bands from 1066 irreducible k-points. The sums over the Fermi surface are at 300 K, without spin–orbit coupling. The plasma frequency is Drude's, unscreened. All electrons are taken to have one mean free path λ, which isn't calculated. Correlations that make electrons heavier are left out.", "These are the figures of the magnetic order that is given, and can change much with that order.", "The remaining notes are on the crystal's structure and ground state.", "r²SCAN can give a metal moments that are too large, or that the real one lacks, and can choose the wrong order."], "structure": {"cell": {"a": 3.808, "c": 15.34}, "sites": [["Mn", "2a", 0, 0, 0], ["Ru", "4e", 0, 0, 0.2491], ["Ir", "2b", 0, 0, 0.5], ["Ir", "8g", 0, 0.5, 0.127]], "relaxed_in": "r²SCAN", "starting_structure": "a calculated one from the Alexandria database"}, "values": {"plasma_frequency_eV": 5.66, "rms_fermi_velocity_1e5_m_per_s": 4.72, "resistivity_times_mean_free_path_1e-16_ohm_m2": 7.8, "lowest_plasma_frequency_eV": 4.18, "highest_plasma_frequency_eV": 6.27, "resistivity_times_mean_free_path_along_best_axis_1e-16_ohm_m2": 6.42, "resistivity_times_mean_free_path_along_worst_axis_1e-16_ohm_m2": 13.7, "spin_polarisation_of_current_percent": 23}, "ground_state": {"method": "r²SCAN", "program": "dft", "energy_above_hull_meV_per_atom": 14, "magnetic_order": "ferromagnetic"}, "notes_on_the_results": {"notes": ["The plasma frequency is 6.27 eV in the ab plane and 4.18 along c, with a root mean square of 5.66.", "The resistivity times λ is 6.42 × 10⁻¹⁶ Ω m² in the ab plane and 13.7 along c, with a harmonic mean of 7.80.", "The mean plasma frequency is 4.44 eV for the majority spin and 3.51 eV for the minority spin, which add in squares. In these sums the two spins have 0.42 and 0.35 states per eV and atom, with root-mean-square velocities of 5.01 and 4.35 × 10⁵ m/s. With one relaxation time, the current's spin polarisation is 23%, in favour of the majority spin."]}, "run_times": {"this_property": ["r²SCAN single point with band energies, 8 runs (8 atoms, 800 k-points, spin-polarised): from 12 s (bands at 72 k-points) to 25 s (bands at 320 k-points) on 16 vCPUs (AMD EPYC), summing to 2.8 min.", "BoltzTraP2, band interpolation and Boltzmann transport, 4 runs (8 atoms): from 8 s (22 bands, 72 irreducible k-points) to 28 s (24 bands, 1,066 irreducible k-points) on 4 vCPUs (AMD EPYC), summing to 63 s.", "Together these used 49 vCPU-minutes."]}}